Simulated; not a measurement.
{"material": "amorphous Ti₁O₁.₂₂N₀.₅₂ on GaN", "family": "amorphous insulators on GaN and silicon carbide", "design": {"channel": "GaN", "host": "Ti", "guest": null, "share": 0.1, "nitrogen": 0.3}, "what": "one cell of amorphous Ti₁O₁.₂₂N₀.₅₂", "formula": "Ti39N20O48", "method": "Quenched from the melt with the learned potential PET-MAD, which also gave the vibrations, and relaxed with its cell in r²SCAN (our DFT code). The gap with vibrations is from one snapshot, so its difference from the gap at rest is noisy. A gap is at Γ. It passes over one filled level for every 20 anions, and up to as many empty ones that are spread over fewer than ten atoms. Our DFT code is version 0.2.0, and VASP is version 6.6.1, in our patched build r10. PET-MAD gives forces in two ways, as the gradient of its energy and by a quicker direct prediction, which needn't agree with it. This cell was quenched with the gradient, and the glasses in the method's own check against measurements with the direct forces. The optical permittivity is from r²SCAN in VASP.", "check_against_measurements": {"summary": "Barriers for holes were compared with 18 photoemission values from three groups, mostly of simple oxides on GaN. A change of insulator within one group's values was 0.63 eV off, against 1.03 eV for predicting no change, but among the metal oxides alone it was hardly better than predicting no change. Barriers for electrons failed the same check (1.6 eV off, no better than no change), and oxynitrides, the interface's own dipole and the other properties are unchecked.", "properties": {"barrier for holes": {"bar": "missed, with an error in a change of 0.63 eV, where 0.5 was allowed and predicting no change gives 1.03", "least_change_taken_as_resolved": "0.65 eV"}}, "failed": {"barrier for electrons": "an error in a change of 1.63 eV, against a bar of 0.50 and 1.60 for predicting no change"}}, "known_limit": "Against 12 measured cases on GaN and SiC, ten of this method's conduction edges were within about 0.8 eV, as often high as low. MgO's was about 3 eV too low, and that of an oxide of Al and Ti 1.5 eV too high. So a change in the barrier for electrons between insulators was no better than predicting none.", "caveats": ["By our own rule, a cell is partly crystallised if its cations' strongest Bragg peak is over half a perfect crystal's. Glassy ones have 0.15 to 0.4 of it, and some lie between.", "The hybrid's gaps of these glasses can miss those of real films by about 2 eV either way. Silica's is 9.9 eV against a measured 8.9 (Afanas'ev and Stesmans, 2000), and MgO's barriers on GaN are 2.3 eV for holes and 0.1 for electrons, against a measured 1.2 and 2.8 (Supardan and colleagues, 2019)."], "quench_ps": 14.1, "partly_crystallised": false, "density_g_cm3": 3.653, "optical_permittivity_zz": 6.241, "gap_ev": {"r2scan": 2.405, "hse06": 3.346, "dielectric_dependent_pbe0": 3.363, "dielectric_dependent_pbe0_with_vibrations": 3.357}, "cations": {"Ti": {"anions_around": 5.256, "median_bond_angstrom": 1.949}}, "largest_force_left_ev_angstrom": 0.019, "structure_from_learned_potential": {"lattice_angstrom": [[10.987, 0.0, 0.0], [0.0, 10.987, 0.0], [0.0, 0.0, 10.987]], "sites_fractional": [["Ti", 0.938, 0.9861, 0.2792], ["Ti", 0.5881, 0.5684, 0.4341], ["Ti", 0.1467, 0.8145, 0.1611], ["O", 0.4377, 0.991, 0.3743], ["Ti", 0.3941, 0.4863, 0.1324], ["O", 0.2241, 0.6888, 0.6057], ["Ti", 0.2753, 0.4337, 0.434], ["Ti", 0.5834, 0.2609, 0.1947], ["O", 0.3235, 0.4676, 0.9921], ["N", 0.2666, 0.2723, 0.4676], ["O", 0.6222, 0.1309, 0.0985], ["Ti", 0.6488, 0.4322, 0.9659], ["Ti", 0.8097, 0.4344, 0.544], ["O", 0.8955, 0.6095, 0.878], ["O", 0.0583, 0.9644, 0.1178], ["N", 0.2999, 0.7831, 0.4099], ["O", 0.0719, 0.8933, 0.3347], ["N", 0.3765, 0.1021, 0.5848], ["Ti", 0.1427, 0.8133, 0.4726], ["Ti", 0.5385, 0.1029, 0.6722], ["Ti", 0.3845, 0.0451, 0.9281], ["Ti", 0.308, 0.9573, 0.6475], ["O", 0.6233, 0.4182, 0.5297], ["O", 0.0596, 0.5167, 0.0553], ["Ti", 0.8059, 0.9124, 0.7219], ["N", 0.1456, 0.9331, 0.5918], ["O", 0.2476, 0.1229, 0.2743], ["Ti", 0.1502, 0.1183, 0.143], ["Ti", 0.8569, 0.7218, 0.4621], ["O", 0.2604, 0.0608, 0.0404], ["N", 0.5415, 0.0493, 0.8316], ["Ti", 0.381, 0.7006, 0.5309], ["N", 0.6428, 0.8102, 0.7788], ["N", 0.9467, 0.4097, 0.2455], ["O", 0.4289, 0.646, 0.1299], ["O", 0.5503, 0.6278, 0.6356], ["Ti", 0.272, 0.2525, 0.6408], ["O", 0.095, 0.5724, 0.7873], ["Ti", 0.7759, 0.4946, 0.2396], ["Ti", 0.5537, 0.6518, 0.7994], ["O", 0.726, 0.3141, 0.2663], ["O", 0.8352, 0.8414, 0.3444], ["O", 0.0914, 0.673, 0.2385], ["N", 0.7627, 0.4435, 0.7176], ["Ti", 0.9497, 0.3608, 0.0555], ["Ti", 0.3604, 0.1443, 0.3924], ["O", 0.1018, 0.2566, 0.0525], ["N", 0.8927, 0.0398, 0.6385], ["N", 0.7949, 0.4689, 0.0603], ["O", 0.0053, 0.1425, 0.2653], ["Ti", 0.9207, 0.4751, 0.7779], ["O", 0.6578, 0.6038, 0.9319], ["O", 0.4157, 0.6946, 0.8721], ["O", 0.8158, 0.0814, 0.3713], ["N", 0.9689, 0.3437, 0.8737], ["O", 0.8561, 0.2181, 0.0634], ["O", 0.4116, 0.213, 0.9572], ["N", 0.5355, 0.3878, 0.0857], ["O", 0.2374, 0.3213, 0.8214], ["O", 0.7879, 0.7822, 0.5982], ["Ti", 0.8773, 0.2489, 0.3246], ["O", 0.4123, 0.5347, 0.4547], ["O", 0.9545, 0.7659, 0.0202], ["Ti", 0.0505, 0.0222, 0.711], ["Ti", 0.7327, 0.1515, 0.9754], ["Ti", 0.6082, 0.3719, 0.6892], ["N", 0.7842, 0.5674, 0.4269], ["O", 0.9523, 0.8708, 0.7997], ["O", 0.5848, 0.8663, 0.223], ["O", 0.4456, 0.2836, 0.7147], ["O", 0.8383, 0.9605, 0.1413], ["O", 0.3082, 0.844, 0.1826], ["Ti", 0.8001, 0.6526, 0.0135], ["Ti", 0.3637, 0.7562, 0.0217], ["Ti", 0.0964, 0.5107, 0.249], ["Ti", 0.7352, 0.8313, 0.1952], ["O", 0.4572, 0.9008, 0.9944], ["N", 0.4309, 0.8411, 0.632], ["O", 0.7941, 0.6622, 0.1897], ["O", 0.9665, 0.4793, 0.6122], ["N", 0.1924, 0.7456, 0.0053], ["N", 0.78, 0.9978, 0.8968], ["O", 0.6027, 0.5195, 0.2793], ["O", 0.4759, 0.2389, 0.3148], ["N", 0.5449, 0.7421, 0.4339], ["Ti", 0.3901, 0.3496, 0.8799], ["Ti", 0.5935, 0.8235, 0.5923], ["Ti", 0.1223, 0.5594, 0.6187], ["Ti", 0.0666, 0.6417, 0.9457], ["N", 0.6556, 0.9911, 0.5911], ["O", 0.0307, 0.0658, 0.8918], ["O", 0.678, 0.2831, 0.8905], ["O", 0.1235, 0.5059, 0.4197], ["N", 0.1208, 0.1751, 0.6946], ["O", 0.0132, 0.7017, 0.5107], ["Ti", 0.4389, 0.8453, 0.3148], ["Ti", 0.6169, 0.9099, 0.9096], ["N", 0.8573, 0.2815, 0.4856], ["O", 0.5266, 0.4618, 0.8272], ["Ti", 0.9367, 0.9382, 0.9651], ["O", 0.2395, 0.4429, 0.6134], ["Ti", 0.7781, 0.1141, 0.541], ["Ti", 0.0952, 0.233, 0.8644], ["O", 0.264, 0.4509, 0.2461], ["O", 0.7086, 0.8012, 0.0271], ["O", 0.6668, 0.2154, 0.643], ["O", 0.2806, 0.998, 0.8077]]}, "structure_after_r2scan": {"lattice_angstrom": [[10.987, 0.131, -0.043], [0.131, 11.108, 0.065], [-0.043, 0.065, 10.86]], "sites_fractional": [["Ti", 0.9331, 0.9845, 0.2807], ["Ti", 0.5891, 0.5715, 0.4342], ["Ti", 0.1456, 0.8114, 0.1596], ["O", 0.4477, 0.9934, 0.3771], ["Ti", 0.3905, 0.4856, 0.1286], ["O", 0.2257, 0.6836, 0.6009], ["Ti", 0.278, 0.4373, 0.4353], ["Ti", 0.5858, 0.2619, 0.1936], ["O", 0.3189, 0.4678, 0.9869], ["N", 0.2751, 0.2763, 0.4663], ["O", 0.6239, 0.1328, 0.0977], ["Ti", 0.6478, 0.4342, 0.9637], ["Ti", 0.8085, 0.4333, 0.5452], ["O", 0.8959, 0.6152, 0.8747], ["O", 0.059, 0.9633, 0.1175], ["N", 0.2996, 0.7934, 0.4132], ["O", 0.0649, 0.8917, 0.3397], ["N", 0.3771, 0.1039, 0.5866], ["Ti", 0.1423, 0.8126, 0.4781], ["Ti", 0.5386, 0.1074, 0.677], ["Ti", 0.3888, 0.0483, 0.9342], ["Ti", 0.3099, 0.9592, 0.6486], ["O", 0.6254, 0.4211, 0.5318], ["O", 0.0559, 0.5178, 0.0577], ["Ti", 0.8077, 0.9102, 0.7225], ["N", 0.1463, 0.93, 0.5982], ["O", 0.2449, 0.1159, 0.2809], ["Ti", 0.1469, 0.114, 0.1469], ["Ti", 0.856, 0.7197, 0.4647], ["O", 0.2608, 0.0663, 0.0411], ["N", 0.5498, 0.0576, 0.8407], ["Ti", 0.3825, 0.7031, 0.5315], ["N", 0.6428, 0.81, 0.7787], ["N", 0.946, 0.4057, 0.2478], ["O", 0.426, 0.6427, 0.1254], ["O", 0.5505, 0.6318, 0.6311], ["Ti", 0.2728, 0.2514, 0.6416], ["O", 0.0954, 0.5731, 0.7859], ["Ti", 0.7777, 0.4943, 0.2393], ["Ti", 0.5523, 0.6547, 0.7962], ["O", 0.7279, 0.3143, 0.2651], ["O", 0.8287, 0.8402, 0.3472], ["O", 0.0948, 0.6723, 0.2401], ["N", 0.7632, 0.4425, 0.7213], ["Ti", 0.9463, 0.3534, 0.0527], ["Ti", 0.3631, 0.1451, 0.3918], ["O", 0.0967, 0.2529, 0.0568], ["N", 0.8909, 0.038, 0.6385], ["N", 0.7941, 0.4688, 0.0585], ["O", 0.0012, 0.138, 0.2647], ["Ti", 0.921, 0.4776, 0.7787], ["O", 0.6572, 0.6037, 0.9296], ["O", 0.4143, 0.6975, 0.8693], ["O", 0.814, 0.0821, 0.3729], ["N", 0.9733, 0.3449, 0.8729], ["O", 0.849, 0.2178, 0.0509], ["O", 0.4158, 0.2156, 0.9634], ["N", 0.5351, 0.3908, 0.0846], ["O", 0.2387, 0.3129, 0.8225], ["O", 0.7855, 0.7827, 0.5992], ["Ti", 0.8801, 0.2501, 0.3275], ["O", 0.4125, 0.539, 0.4535], ["O", 0.9562, 0.7666, 0.0204], ["Ti", 0.0482, 0.0222, 0.7111], ["Ti", 0.7237, 0.1503, 0.9653], ["Ti", 0.6096, 0.3715, 0.6938], ["N", 0.784, 0.5681, 0.4296], ["O", 0.9566, 0.872, 0.7989], ["O", 0.5825, 0.8634, 0.2171], ["O", 0.447, 0.2828, 0.716], ["O", 0.8369, 0.955, 0.1408], ["O", 0.307, 0.8438, 0.1792], ["Ti", 0.8008, 0.6494, 0.0119], ["Ti", 0.363, 0.7584, 0.0197], ["Ti", 0.0945, 0.5105, 0.2472], ["Ti", 0.7349, 0.8275, 0.195], ["O", 0.46, 0.9013, 0.994], ["N", 0.4306, 0.8398, 0.6362], ["O", 0.7988, 0.6598, 0.1897], ["O", 0.9653, 0.4777, 0.6128], ["N", 0.192, 0.744, 0.0041], ["N", 0.7813, 0.9936, 0.8962], ["O", 0.6072, 0.5218, 0.2796], ["O", 0.4735, 0.2398, 0.3089], ["N", 0.5438, 0.7458, 0.4326], ["Ti", 0.3909, 0.3485, 0.8806], ["Ti", 0.5929, 0.8303, 0.5902], ["Ti", 0.1209, 0.5583, 0.6152], ["Ti", 0.0677, 0.6397, 0.9447], ["N", 0.6538, 0.9937, 0.595], ["O", 0.0321, 0.0653, 0.8904], ["O", 0.6713, 0.2872, 0.8814], ["O", 0.1226, 0.5062, 0.4211], ["N", 0.1227, 0.1736, 0.6925], ["O", 0.0131, 0.6995, 0.5128], ["Ti", 0.4399, 0.8512, 0.3143], ["Ti", 0.6192, 0.9069, 0.9106], ["N", 0.8556, 0.2785, 0.4902], ["O", 0.5242, 0.4657, 0.8234], ["Ti", 0.9391, 0.9351, 0.9663], ["O", 0.2395, 0.4407, 0.615], ["Ti", 0.7751, 0.1145, 0.5401], ["Ti", 0.0979, 0.2284, 0.8637], ["O", 0.2618, 0.4515, 0.2456], ["O", 0.7093, 0.7976, 0.0252], ["O", 0.664, 0.2153, 0.6404], ["O", 0.2916, 0.9971, 0.811]]}, "run_times": ["r²SCAN and HSE06 on the channel's crystal in our DFT code (4 atoms): 11 s on 16 vCPUs (Intel Xeon).", "melt and quench of the insulator on the channel with PET-MAD, 10 runs (291 atoms): 751 to 1,972 s each on 16 vCPUs (AMD EPYC, Intel Xeon).", "r²SCAN relaxation of the stack in our DFT code, 10 runs (381 atoms): 341 to 791 s each on 16 vCPUs (AMD EPYC).", "melt, quench and vibrations of the glass with PET-MAD, on its energy's gradient, 6 runs (107 atoms): 3,206 to 3,387 s each on 4 vCPUs (AMD EPYC).", "r²SCAN relaxation of the glass in our DFT code, 6 runs (107 atoms): 161 to 536 s each on 16 vCPUs (AMD EPYC, Intel Xeon).", "levels of the glass in our DFT code, once with HSE06 and twice with dielectric-dependent PBE0, 6 runs (107 atoms): 303 to 820 s each on 16 vCPUs (AMD EPYC, Intel Xeon)."]}